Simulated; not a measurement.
{"formula": "NaAlH2", "space_group": "Pm", "property": "effective masses", "method": {"name": "r²SCAN without spin–orbit coupling or phonons, as the bare bands' conductivity masses, averaged over each edge's carriers at 300 K", "program": "The DFT code and BoltzTraP2 26.3.1", "known_error": "In our tests against HSE06 with spin–orbit coupling, r²SCAN's mean masses were 8% off for the electrons of 12 semiconductors and 13% off for the holes of nine, which were mostly too light."}, "notes": ["A carrier's mass is the harmonic mean over directions.", "The distance to the next band is the least at one k-point, among the states within 0.1 eV of the edge.", "Coordinates of k are in the reciprocal axes of the conventional cell."], "structure": {"cell": {"a": 4.89, "b": 4.488, "c": 6.154, "beta": 113.06}, "sites": [["Na", "1a", 0, 0, 0], ["Na", "1b", 0.3396, 0.5, 0.6081], ["Al", "1a", 0.6908, 0, 0.3942], ["Al", "1b", 0.5491, 0.5, 0.1609], ["H", "1a", 0.0607, 0, 0.4855], ["H", "1a", 0.6386, 0, 0.6437], ["H", "1b", 0.2181, 0.5, 0.9372], ["H", "1b", 0.7557, 0.5, 0.0026]], "relaxed_in": "r²SCAN", "starting_structure": "a calculated one from the Alexandria database"}, "values": {"electron_mass_mₑ": 0.55, "electron_masses_by_direction_mₑ": {"at 11° from the normal to the bc plane": 0.38, "along b": 0.58, "at 11° from c": 0.86}, "electron_density_of_states_mass_mₑ": 0.56, "effective_density_of_conduction_states_at_300_K_per_cm3": 1.1e+19, "conduction_bottom_at": "zone-boundary point k = (0.5, 0.5, −0.5)", "distance_to_the_next_conduction_band_eV": 0.8, "hole_mass_mₑ": 0.32, "hole_masses_by_direction_mₑ": {"along b": 0.11, "along a": 2.4, "normal to the ab plane": 32}, "hole_density_of_states_mass_mₑ": 2.2, "effective_density_of_valence_states_at_300_K_per_cm3": 8.3e+19, "valence_top_at": "near k = (0.56, 0, −0.31)", "distance_to_the_next_valence_band_eV": 2.14}, "ground_state": {"method": "r²SCAN", "program": "dft", "energy_above_hull_meV_per_atom": 69, "magnetic_order": "none"}, "notes_on_the_results": {"notes": ["The remaining notes are on the crystal's structure and ground state.", "At its size, the gap in r²SCAN is typically 20 to 40% too narrow, by our tests, and can be under half the real one."]}, "run_times": {"this_property": ["r²SCAN single point with band energies, 2 runs (8 atoms, 180 k-points): 10 s (bands at 1 k-point) and 16 s (bands at 126 k-points) on 4 vCPUs (Intel Xeon).", "r²SCAN single point with band energies, 4 runs (8 atoms, 180 k-points): from 5 s to 10 s (both of those: bands at 320 k-points) on 16 vCPUs, summing to 32 s.", "BoltzTraP2, band interpolation and Boltzmann transport (8 atoms, 3 bands, 625 irreducible k-points): 7 s on 4 vCPUs (Intel Xeon).", "Together these used 11 vCPU-minutes."]}}